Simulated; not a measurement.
{"formula": "KPb2Cl5", "space_group": "P2_1/c", "property": "the elastic constants, and the bulk, shear and Young's moduli", "method": {"name": "small strains, starting from the crystal as relaxed in revTPSS", "program": "VASP 6.6.1", "run_in": "revTPSS", "as_run": ["VASP strained the relaxed crystal, in revTPSS."], "in_general": "The cell is strained slightly along each independent direction, its atoms are relaxed, and the elastic constants are read from the stresses, in the ground state's own method and magnetic order. The moduli are Hill's means for a dense polycrystal at 0 K. They say how a perfect crystal gives at first, and nothing of when it yields or breaks. Our DFT code, VASP or ABINIT gives the forces and stresses, and our own scripts fit the constants to them. Outside our DFT code they also relax the atoms, and they correct VASP's stress for its cutoff."}, "notes": ["VASP strained the relaxed crystal, in revTPSS."], "values": {"bulk_modulus_in_GPa": 23, "shear_modulus_in_GPa": 11, "Young's_modulus_in_GPa": 29}, "structure": {"cell": {"a": 8.903, "b": 7.95, "c": 12.625, "beta": 89.95}, "sites": [["K", "4e", 0.0089, 0.0444, 0.3293], ["Pb", "4e", 0.2479, 0.5686, 0.4938], ["Pb", "4e", 0.506, 0.011, 0.3233], ["Cl", "4e", 0.0389, 0.171, 0.0868], ["Cl", "4e", 0.269, 0.6919, 0.7201], ["Cl", "4e", 0.2775, 0.1583, 0.8142], ["Cl", "4e", 0.2786, 0.5437, 0.9981], ["Cl", "4e", 0.4576, 0.1642, 0.1008]], "relaxed_in": "revTPSS", "starting_structure": "a measured one from the Crystallography Open Database"}, "notes_on_the_results": {"notes": ["Elastic constants in GPa (atoms relaxed under strains of about 1%, x along a and y in the plane of a and b): C₁₁ = 40.6, C₁₂ = 17.9, C₁₃ = 18.2, C₂₂ = 33.1, C₂₃ = 13.9, C₃₃ = 34.6, C₄₄ = 11.7, C₅₅ = 11.4, C₆₆ = 13.8, C₁₅ = 0.3, C₂₅ = 0.0, C₃₅ = 0.2, C₄₆ = 0.0.", "A polycrystal, by Hill's mean: bulk modulus 22.9 GPa, shear modulus 11.1 GPa, Young's modulus 28.8 GPa, Poisson's ratio 0.29."]}, "run_times": {"this_calculation": ["The learned potential PET-OMat, finite-difference Hessian to precondition DFT's relaxation, 9 runs (32 atoms): 14 to 21 s each on 4 vCPUs (AMD EPYC), summing to 2.7 min.", "VASP, revTPSS relaxation in a fixed cell for the elastic constants, 8 runs (32 atoms, 24 k-points): from 6.9 min (2 steps) to 58 min (13 steps) on 32 vCPUs, summing to 2.3 h.", "VASP, revTPSS relaxation in a fixed cell for the elastic constants (32 atoms, 24 k-points, 2 steps): 13 min on 16 vCPUs (Intel Xeon).", "Together these used 77 vCPU-hours."]}}